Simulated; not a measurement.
{"formula": "CaHCl", "space_group": "P4/nmm", "property": "refractive index and optical absorption", "method": {"name": "r²SCAN by independent particles, moved to HSE06's gap, without excitons, local fields, phonons or spin–orbit coupling", "program": "dft", "known_error": "In our tests on 54 crystals with direct gaps over 1.2 eV, it missed the refractive index measured below the gap by 3% on average, while Abbe numbers were about a quarter too high, and absorption near the edge was often only half the measured."}, "notes": ["The onsets rest on HSE06's gap, which is too narrow in such halides, and leave out excitons, which lower a real edge and so take back part of that error. In our tests on five, that gap lay from 1.5 eV under the measured edge of absorption to 0.3 above it.", "The remaining notes are on the crystal's structure and ground state.", "The gap in r²SCAN is typically 20 to 30% too narrow, by our tests."], "structure": {"origin_choice": 2, "cell": {"a": 3.806, "c": 6.914}, "sites": [["Ca", "2c", 0.25, 0.25, 0.1914], ["H", "2a", 0.75, 0.25, 0], ["Cl", "2c", 0.25, 0.25, 0.6532]], "relaxed_in": "r²SCAN", "starting_structure": "a calculated one from the Materials Project"}, "values": {"refractive_index_at_long_wavelengths": 1.87, "electronic_permittivity": 3.49, "refractive_index_at_589_nm": 1.9, "birefringence_at_long_wavelengths": 0.003, "birefringence_at_589_nm": 0.0, "abbe_number": 33, "onset_of_direct_absorption_at_1_per_μm_eV": 5.01, "onset_above_band_gap_eV": 0.03, "onset_of_direct_absorption_at_10_per_μm_eV": 5.94, "direct_absorption_at_589_nm_per_μm": 0, "efficiency_of_an_ideal_solar_cell_0.5_μm_thick_by_direct_absorption_percent": 0.0}, "ground_state": {"method": "r²SCAN", "program": "dft", "energy_above_hull_meV_per_atom": 0, "magnetic_order": "none"}, "notes_on_the_results": {"notes": ["Every transition is moved up by 0.72 eV, which makes the least direct gap 4.97 eV, as in HSE06. That is also its band gap.", "The transition across r²SCAN's least direct gap, at Z, is allowed: its Kane energy 2|p|²/m is 1.23 eV, as a mean over polarisations (0.00 across c and 3.7 along c).", "Some polarisation reaches 1 per μm at 4.97 eV, and at 5.86 eV all of them do, a spread of 0.89 eV. By axis, it is first reached at 5.86 eV across c and 4.97 eV along c.", "Up to 12 eV, the mean ε₂, smoothed, has peaks of 6.5 at 6.7 eV and 5.4 at 9.3 eV."]}, "run_times": {"this_property": ["HSE06 single point with band energies (6 atoms, 75 k-points, bands at 2 k-points): 8 s on 16 vCPUs (AMD EPYC).", "r²SCAN single point with independent-particle optics, 2 runs (6 atoms, 192 k-points): 4 s (1 k-point for the optics, 22 empty bands) and 25 s (31 empty bands) on 4 vCPUs (AMD EPYC).", "Together these used 4.1 vCPU-minutes."]}}